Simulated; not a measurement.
{"formula": "La3Al2Si4", "space_group": "C2/m", "property": "relaxed structure and formation energy", "method": {"name": "r²SCAN", "program": "dft", "known_error": "On alloys and other crystals with few anions or none in our tests, it missed measured formation enthalpies by 0.05 eV per atom and volumes by 1.5% on average. Its competing phases and elements may have used any of our builds. Put on one zero, their energies agreed within 0.13 meV per atom in nine of ten, but about one magnetic run in fifty ended in another state."}, "notes": ["A learned potential took the relaxation's first steps, and DFT finished it. No distortion of lower symmetry was looked for, except any that an order of spins or orbitals brings, so the crystal may be unstable against one.", "The hull is built from a list of measured and predicted phases of these elements, in the same method. Most of those were relaxed by a learned potential and then loosely by DFT, which in a few left the potential's cell as it was.", "The states at the Fermi level are averaged over about 0.1 eV.", "A label such as La1 counts that element's sites, in the structure's order.", "The formation energy is relative to double hcp La, fcc Al and diamond Si."], "structure": {"cell": {"a": 11.624, "b": 4.193, "c": 8.813, "beta": 110.85}, "sites": [["La", "2a", 0, 0, 0], ["La", "4i", 0.386, 0, 0.3112], ["Al", "4i", 0.3184, 0, 0.677], ["Si", "4i", 0.1072, 0, 0.4026], ["Si", "4i", 0.2743, 0, 0.9461]], "relaxed_in": "r²SCAN", "before_relaxation": {"source": "a calculated one from the Alexandria database", "space_group": "C2/m", "cell": {"a": 11.516, "b": 4.219, "c": 8.788, "beta": 110.92}, "sites": [["La", "2a", 0, 0, 0], ["La", "4i", 0.3848, 0, 0.3104], ["Al", "4i", 0.3193, 0, 0.6763], ["Si", "4i", 0.1053, 0, 0.4047], ["Si", "4i", 0.2742, 0, 0.9451]]}}, "values": {"formation_energy_eV_per_atom": -0.638, "energy_above_hull_meV_per_atom": 94, "cohesive_energy_eV_per_atom": 4.82, "band_gap_eV": 0.0, "states_at_fermi_level_per_eV_per_atom": 0.46, "unenhanced_sommerfeld_coefficient_mJ_per_K2_per_mol_of_atoms": 1.08, "density_g_per_cm3": 4.82, "volume_Å3_per_atom": 22.3, "magnetic_order": "none", "dimensions_of_bonding": 3, "is_polar": false, "nearest_neighbours_Å": {"Si–Si": 2.45, "Al–Si": 2.46, "La–Si": 3.01}, "neighbours": {"La1": "8 Si (4 at 3.26, 2 at 3.32 and 2 at 3.39 Å), 4 Al at 3.56 Å and 4 La at 4.03 Å", "La2": "8 Si at 3.01 to 3.61 Å, 4 Al (2 at 3.20, 1 at 3.40 and 1 at 3.58 Å) and 3 La (1 at 3.44 and 2 at 4.03 Å)", "Al": "4 Si (2 at 2.46, 1 at 2.60 and 1 at 2.77 Å) and 6 La at 3.20 to 3.58 Å", "Si1": "3 Al (2 at 2.46 and 1 at 2.77 Å, the nearest two 117° apart) and 5 La (2 at 3.19, 2 at 3.26 and 1 at 3.32 Å) [1 more La at 3.61 Å]", "Si2": "2 Si at 2.45 Å, 1 Al at 2.60 Å and 6 La at 3.01 to 3.39 Å"}, "shortest_distances_of_other_pairs_Å": {"Al–Al": 3.62}, "lowest_mixture_of_other_formulas": [{"formula": "LaAlSi", "space_group": "I4_1md", "share_of_atoms": 0.667, "formation_energy_eV_per_atom": -0.745, "structure_is_from": "the Materials Project"}, {"formula": "LaSi2", "space_group": "I4_1/amd", "share_of_atoms": 0.333, "formation_energy_eV_per_atom": -0.705, "structure_is_from": "the Materials Project"}], "energy_above_that_mixture_meV_per_atom": 94}, "notes_on_the_results": {"notes": ["Another structure of this formula, one from Alexandria in space group C2/m too but with its atoms arranged differently, lies 59 meV per atom below the crystal. That structure has a formation energy of −0.696 eV per atom and 22.6 Å³ per atom, and is listed with 9 atoms in its primitive cell. On its own mesh of k-points, that structure's gap is zero in r²SCAN.", "No lower state came from starting with parallel or opposed spins."]}, "run_times": {"relaxation_and_ground_state": ["The learned potential PET-MAD, first guess at the structure, which DFT may not use (9 atoms): 9 s on 4 vCPUs (AMD EPYC).", "r²SCAN single point, 4 runs (9 atoms): from 12 s (200 k-points, light settings) to 20 s (60 k-points, spin-polarised) on 4 vCPUs (Intel Xeon), summing to 63 s.", "r²SCAN single point, 9 runs: from 5 s (9 atoms, 180 k-points, spin-polarised, light settings) to 19 s (18 atoms, 90 k-points, spin-polarised, light settings) on 16 vCPUs, summing to 1.7 min.", "r²SCAN relaxation (9 atoms, 240 k-points, 7 steps): 7 s on 16 vCPUs (AMD EPYC).", "r²SCAN single point with band energies (9 atoms, 240 k-points, bands at 314 k-points): 18 s on 16 vCPUs (Intel Xeon).", "Together these used 38 vCPU-minutes."]}}